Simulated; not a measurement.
{"title": "A matched pair for the selective deposition of SiO₂: SiH₃(NiPr₂), with BuSH as the inhibitor, on Cu(111) and on SiO₂", "precursor": "SiH₃(NiPr₂) [(diisopropylamino)silane]", "inhibitor": "BuSH [butanethiol]", "co-reactant": "H₂O [water]", "series": ["Selective deposition: SiH₃(NiPr₂) [(diisopropylamino)silane], after BuSH [butanethiol], on two surfaces. The first is each member in turn, and the second is amorphous SiO₂ with 4.1 OH per nm²", "Selective deposition: each precursor, after BuSH [butanethiol], on two surfaces. The first is bare Cu(111), and the second is amorphous SiO₂ with 4.1 OH per nm²"], "method": "Plane-wave PAW DFT, on periodic slabs. Learned potentials quenched any glass and proposed the poses and paths, and r²SCAN+rVV10 refined the lowest, so it gives the structures, bond lengths and charges. The other functionals' energies are single points on those structures, with hybrids only where the slab has a gap. A lower pose or path may exist, and only a few sorts of first reaction were searched. On a layer those were up to three sorts at what is left of the surface, and one attack on the inhibitor.", "known_errors": "Such calculations failed our test of whether they predict a measured selectivity. A kinetic rule, which we fixed beforehand, turned their energies into a call of growth on one surface, on the other, or with no selectivity. It was right for 22 of 50 published cases (44%), where always saying “no selectivity” is right for 25. Of the 25 selective cases it got 6 and had 3 backwards, and it called 9 of the other 25 selective. Where all the functionals agreed it was right for 19 of 38. On 24 further cases it got 11, as does that same guess. This tests the slabs, the energies and that rule together, and says nothing of any one energy's accuracy. The simpler comparisons of rates that are given here weren't tested themselves, and neither they nor the methods' agreement should be read as a forecast of whether or where a film grows. Each surface is one small, ideal patch, which is taken to stay as it is. A rate is that of the most reactive site that was found, however scarce, so a face with few such sites can seem as reactive as one with many. Steps, grain boundaries, dirt, later reactions, the precursor's decomposition in the gas and the growth of nuclei are left out, so a ratio of first steps' rates isn't a film's selectivity. This method's transition states missed our check against measurements: r²SCAN+rVV10 put 18 of 19, mostly of small molecules on silicon and metals, lower against the gas than experiments do, and was off by 0.38 eV on average (76% of their mean size, or 3.7 decades in a rate at 250 °C), and rev-vdW-DF2 by 0.30 eV (59%). A second check judged r²SCAN+rVV10's mean errors by pass marks that we fixed beforehand. Its measurements are mostly of small molecules, and its desorptions mostly of weakly bound ones, near 200 K. The 55 free-energy barriers to desorption from metals were 22% off, mostly too high, which passes, but is no better than guessing one value for all (rev-vdW-DF2 was 30% off, mostly too low, and misses). Without Au and Ag r²SCAN+rVV10's error is 32%, which would miss. The 31 on bare oxides and graphite were 18% off, which passes (rev-vdW-DF2 was 29% off, and misses). The 20 prefactors of desorption were 1.5 decades off, mostly too high, which only just passes, but is no better than guessing one value for all. The 16 free-energy barriers to a first reaction on metals were 26% off, mostly too low, which misses (rev-vdW-DF2 was 26% off, mostly too low, and misses). The 14 free-energy barriers to a layer's decomposition on metals were 51% off, mostly too high, which misses, and is no better than guessing one value for all (rev-vdW-DF2 was 50% off, and misses). The worst was four times too high, in a perfect layer that left its fragments no free site, and 3 more layers gave no value. The 10 chances that a precursor reacts at a collision were 4.2 decades off, too high in 8, which misses, and is no better than guessing one value for all (rev-vdW-DF2 was 4.0 decades off, too high in 8, and misses). About half of those references are our estimates from the dose that saturates a face, whereas the calculation is for its best site. The 12 chances that H₂ or CH₄ reacts at a collision with a metal were 1.6 decades off, too high in 12, which passes (rev-vdW-DF2 was 1.0 decades off, too high in 10, and passes). The 43 full layers' densities were 27% off, which misses. On metals the outcome was right for 42 of 43 molecules that react on heating, and 18 of 27 that leave whole, which misses. Another 5 of its slowest cases hadn't ended. No rate was checked for a precursor of Mo, Ru or Hf, on a native oxide, or for any precursor on a layer. The SiO₂ slab isn't in its lowest form. The values here count from the slab as it was prepared, unless they say otherwise.", "definitions": "Energies are electronic ones, in eV, with no zero-point term. A binding energy, a top and a reaction energy count from the surface and the molecule apart, and are negative where they lie lower. A reaction's top is its highest saddle, or what stands in for one, and its products may lie higher still. Its barrier is that top above the whole molecule's bound state, as it's given. No barrier was searched between that state and the gas or a path's start, so the desorption barrier is taken as the binding's size. A reaction's values are those of the site where its path was followed, and its product may lie lower at another. A table of the fastest reaction's rates takes each method's own fastest at each temperature. But on a layer each reaction's way in from the gas was followed too, and gives the top where it's the harder step. A layer's loss counts from the intact layer, with any co-reactant apart. It's that of one of the better-held molecules, so a weaker one may go sooner, and the last ones later. A method that has no value for it is given r²SCAN+rVV10's in the fates. Those and the uptakes are a freshly dosed layer's, before any co-reactant. A star marks what is bound to the surface, and ·H a molecule or ligand that has taken up a hydrogen.", "rates": {"about": "Rates are by transition-state theory, from each named method's energies on r²SCAN+rVV10's structures, with a value for each temperature. The spread is the range of the methods' logarithms. rev-vdW-DF2 and optB88-vdW are close kin, so their agreement shows little. Gases are ideal, with their translation, rigid rotation, symmetry number and spin. Calculated vibrations are r²SCAN+rVV10's harmonic ones, of the whole molecule and of the surface's light atoms that it engages. A small imaginary one counts as real, and any under 50 cm⁻¹ is raised to that. Vibrations from the clean face are r²SCAN+rVV10's harmonic ones for the same sort of state without the inhibitor, so they leave out any entropy that crowding takes. Estimated vibrations come from a rule of ours, which turns a gas's rigid motions into soft vibrations and is fitted to calculated ones, so their prefactors are only typical ones. On 919 calculated states, most of them outside that fit, it misses the free energy's thermal part by 12% on average (about 13-fold in a rate at 280 °C), and by far more with bulky ligands, so it's shifted to match a like calculated state where there is one. Every site is taken to cover 0.2 nm², to match the calculated one, to ignore its neighbours and to trap each molecule that strikes it while it's empty. Desorption follows from that by detailed balance. “At once” marks a constant over kT/h, about 10¹³ s⁻¹, where this theory fails and no spread is given. A reaction's rate is how fast an unreacted site is converted for good, if that were its only reaction. A product can fall back until its by-product leaves, or until a further step uses it up, which is assumed to take a second. Only the time that a site spends unreacted is counted, so a rate can exceed that step's. A reaction with no barrier, whose product lies below the bound molecule, is taken straight from the gas, with no wait as that molecule, so its rate is an upper limit. A layer's group that leaves as a molecule counts as lost only once it's in the gas. An H atom that splits off an arriving molecule on a metal is assumed not to return. The rate includes the wait for a molecule, so it can't exceed the collisions, and methods that all reach that limit may still differ on the barrier. Tunnelling, other conformers and a weakly bound molecule's free gliding are left out, so the spread isn't the whole error. These are single steps on an ideal face, and not rates of growth.", "celsius": [150, 250, 350], "pressures_Pa": {"precursor": 10, "inhibitor": 100, "co-reactant": 100}}, "surfaces": {"Cu(111)": {"is": "bare Cu(111)", "work_function_eV": {"r²SCAN+rVV10": 4.93}}, "SiO₂": {"is": "amorphous SiO₂ with 4.1 OH per nm²", "note": "This is one patch of 1.5 nm² of one glass, whose sites differ from each other and from other patches'. It has strained small rings, and hollows about 5 Å deep.", "its_form_here": "These are the values of another form of the surface, 0.02 eV below the prepared one in r²SCAN+rVV10, to which it relaxed once a molecule was taken off.", "slab's_band_edges_from_the_vacuum_eV": {"r²SCAN+rVV10": {"highest_filled": -7.93, "lowest_empty": -1.73}, "HSE06-D3(BJ)": {"highest_filled": -8.87, "lowest_empty": -1.54}}}}, "precursor_on_the_clean_surfaces": {"Cu(111)": {"cell": "0.88 nm², 64 atoms before the gas, 4×4 k-points and 510 eV", "whole_molecule": {"held_by": "2 bonds between its Si and the face's Cu and 2 bonds between its H and the face's Cu", "shortest_distances_Å": {"its Si to the face's Cu": 2.34, "its H to the face's Cu": 1.61}, "its_most_stretched_bond": "Si–H, by 13%", "bader_charge_of_the_bound_molecule_e": -0.08, "binding_energy_eV": {"r²SCAN+rVV10": -1.24, "rev-vdW-DF2": -0.74, "optB88-vdW": -0.71, "spread": "0.53 eV (43%)"}, "vibrations": "calculated", "desorption": {"log10_prefactor_per_second_at_250_C": 18.7, "log10_rate_constant_per_second": {"r²SCAN+rVV10": [4.0, 6.8, 8.7], "rev-vdW-DF2": [10.0, 11.7, 12.8], "optB88-vdW": [10.2, 11.9, 13.0], "spread": [6.2, 5.1, 4.3]}}}, "fastest_reaction_by_r²SCAN+rVV10_at_250_C": {"equation": "SiH₃(NiPr₂) → SiH₂(NiPr₂)* + H*", "doubts": ["Some of these results are doubtful; see the notes after them."], "sort": "scission of its Si–H bond", "bader_charge_of_the_gas's_atoms_at_its_end_e": -0.22, "reaction_energy_eV": {"r²SCAN+rVV10": -1.7, "rev-vdW-DF2": -1.19, "optB88-vdW": -1.14, "spread": "0.56 eV (33%)"}, "vibrations": "calculated", "notes_on_the_results": {"doubts": ["No barrier was found on the path to its product. By r²SCAN+rVV10 at 250 °C its H could return within a second, so its rate holds only if that H is carried off.", "Its reaction energy is that of a lower form of the product, to which no way was calculated."]}}, "other_reactions": [{"equation": "SiH₃(NiPr₂) → C₆H₁₆NSi* + H*, by C–H scission", "r²SCAN+rVV10": {"reaction_energy_eV": -0.37}}]}, "SiO₂": {"cell": "1.45 nm², 101 atoms before the gas, 1×1 k-points and 540 eV", "whole_molecule": {"held_by": "1 hydrogen bond between its N and the face's H", "shortest_distances_Å": {"its N to the face's H": 1.6}, "bader_charge_of_the_bound_molecule_e": 0.12, "binding_energy_eV": {"r²SCAN+rVV10": -1.1, "rev-vdW-DF2": -1.06, "optB88-vdW": -1.37, "HSE06-D3(BJ)": -1.13, "ωB97M-V": -1.09, "spread": "0.31 eV (28%)"}, "vibrations": "calculated", "desorption": {"log10_prefactor_per_second_at_250_C": 19.4, "log10_rate_constant_per_second": {"r²SCAN+rVV10": [7.3, 9.7, 11.2], "rev-vdW-DF2": [7.8, 10.0, 11.5], "optB88-vdW": [4.0, 7.0, 9.0], "HSE06-D3(BJ)": [6.9, 9.3, 10.9], "ωB97M-V": [7.4, 9.7, 11.3], "spread": [3.8, 3.0, 2.5]}}}, "fastest_reaction_by_r²SCAN+rVV10_at_250_C": {"equation": "O–H* + SiH₃(NiPr₂) → O–SiH₃* + HNiPr₂", "sort": "exchange of its NiPr₂ with the face's O–H", "lengths_at_its_top_Å": {"O–H, parting": 2.19, "H–N, forming": 1.02, "Si–O, forming": 1.8}, "reaction_energy_with_the_by_product_in_the_gas_eV": {"r²SCAN+rVV10": -0.7, "rev-vdW-DF2": -0.66, "optB88-vdW": -0.7, "HSE06-D3(BJ)": -0.69, "ωB97M-V": -0.69, "spread": "0.04 eV (6%)"}, "desorption_barrier_of_the_by_product_eV": {"r²SCAN+rVV10": 0.43, "rev-vdW-DF2": 0.38, "optB88-vdW": 0.67, "HSE06-D3(BJ)": 0.51, "ωB97M-V": 0.5, "spread": "0.29 eV (67%)"}, "vibrations": "calculated", "log10_prefactor_per_second_at_250_C": 12.5}, "other_reactions": [{"equation": "O–H* + SiH₃(NiPr₂) → O–SiH₂(NiPr₂)* + H₂", "r²SCAN+rVV10": {"reaction_energy_with_the_by_product_in_the_gas_eV": -1.54, "the_same_with_the_product_settled_to_a_lower_form_which_the_rates_do_not_use_eV": -1.64}}]}}, "inhibitor_on_the_clean_surfaces": {"Cu(111)": {"cell": "0.88 nm², 64 atoms before the gas, 4×4 k-points and 510 eV", "whole_molecule": {"held_by": "1 bond between its S and the face's Cu", "shortest_distances_Å": {"its S to the face's Cu": 2.34}, "bader_charge_of_the_bound_molecule_e": 0.05, "binding_energy_eV": {"r²SCAN+rVV10": -1.14, "rev-vdW-DF2": -0.9, "optB88-vdW": -1.0, "spread": "0.24 eV (21%)"}, "vibrations": "calculated", "desorption": {"log10_prefactor_per_second_at_250_C": 17.3, "log10_rate_constant_per_second": {"r²SCAN+rVV10": [4.6, 7.0, 8.7], "rev-vdW-DF2": [7.4, 9.3, 10.6], "optB88-vdW": [6.3, 8.4, 9.9], "spread": [2.8, 2.3, 1.9]}}}, "fastest_reaction_by_r²SCAN+rVV10_at_250_C": {"equation": "BuSH → SBu* + H*, by S–H scission", "doubts": ["Some of these results are doubtful; see the notes after them."], "sort": "scission of its S–H bond", "lengths_at_its_top_Å": {"S–H, parting": 1.67}, "bader_charge_of_the_gas's_atoms_at_its_end_e": -0.68, "vibrations": "calculated", "log10_prefactor_per_second_at_250_C": 13.1, "notes_on_the_results": {"doubts": ["Its reaction energy is that of a lower form of the product, to which no way was calculated."]}}, "other_reactions": [{"equation": "BuSH → SH* + C₄H₉*", "doubts": ["Some of these results are doubtful; see the notes after them."], "notes_on_the_results": {"doubts": ["At 250 °C its product mostly falls back.", "Its reaction energy is that of a lower form of the product, to which no way was calculated."]}}]}, "SiO₂": {"cell": "1.45 nm², 101 atoms before the gas, 1×1 k-points and 540 eV", "whole_molecule": {"held_by": "2 hydrogen bonds between its S and the face's H", "shortest_distances_Å": {"its S to the face's H": 2.17}, "bader_charge_of_the_bound_molecule_e": 0.09, "binding_energy_eV": {"r²SCAN+rVV10": -0.94, "rev-vdW-DF2": -0.9, "optB88-vdW": -1.14, "HSE06-D3(BJ)": -1.03, "ωB97M-V": -0.94, "spread": "0.24 eV (26%)"}, "vibrations": "calculated", "desorption": {"log10_prefactor_per_second_at_250_C": 17.4, "log10_rate_constant_per_second": {"r²SCAN+rVV10": [7.6, 9.5, 10.8], "rev-vdW-DF2": [8.1, 9.9, 11.1], "optB88-vdW": [5.2, 7.5, 9.1], "HSE06-D3(BJ)": [6.5, 8.6, 10.0], "ωB97M-V": [7.6, 9.5, 10.8], "spread": [2.9, 2.4, 2.0]}}}, "fastest_reaction_by_r²SCAN+rVV10_at_250_C": {"equation": "OH* + BuSH → SBu* + H₂O", "sort": "condensation of its S–H with the face's O–H group", "lengths_at_its_top_Å": {"S–H, parting": 1.68, "Si–O, parting": 1.74, "H–O, forming": 1.16, "Si–S, forming": 2.47}, "desorption_barrier_of_the_by_product_eV": {"r²SCAN+rVV10": 0.2, "rev-vdW-DF2": 0.06, "optB88-vdW": 0.13, "HSE06-D3(BJ)": 0.06, "ωB97M-V": 0.17, "spread": "0.14 eV (70%)"}, "vibrations": "calculated", "log10_prefactor_per_second_at_250_C": 11.9}, "other_reactions": [{"equation": "BuSH → SBu* + H*, by S–H scission, opening one of the face's Si–O bonds", "notes_on_the_results": {"doubts": ["At 250 °C its product mostly falls back.", "A path with a saddle 0.12 eV lower was passed over, for its poorer product or its other stages."]}}]}}, "inhibitor_layers": {"Cu(111)": {"form": "a layer of C₄H₉S from BuSH, held by S–Cu bonds (BuSH → C₄H₉S* + ½ H₂)", "molecules_in_the_cell": 9, "molecules_per_nm2": 6.1, "height_Å": 7.9, "bonds_to_the_face": {"S–Cu": {"for_each_molecule": 3.0, "mean_Å": 2.31}}, "share_of_the_face_hidden_from_above": 0.97, "widest_opening_from_above_Å": 0.4, "widest_opening_with_one_missing_Å": 2.2, "energy_of_adding_the_first_eV": {"r²SCAN+rVV10": -1.59, "rev-vdW-DF2": -1.2, "optB88-vdW": -1.23, "spread": "0.39 eV (25%)"}, "loss_by_heat": {"equation": "C₄H₉S* → C₄H₉* + S*", "doubts": ["Some of these results are doubtful; see the notes after them."], "reaction_energy_eV": {"r²SCAN+rVV10": 1.39, "rev-vdW-DF2": 1.29, "optB88-vdW": 1.25, "spread": "0.14 eV (10%)"}, "vibrations": "calculated and estimated", "log10_rate_of_crossing_its_top_per_molecule_per_second": {"r²SCAN+rVV10": [-5.1, -1.6, 0.7], "rev-vdW-DF2": [-3.7, -0.5, 1.7], "optB88-vdW": [-3.4, -0.3, 1.9], "spread": [1.7, 1.3, 1.2]}, "notes_on_the_results": {"doubts": ["By r²SCAN+rVV10 at 250 °C its product mostly falls back, so its rate of crossing is an upper limit on its decomposing by this path.", "In C₄H₉S* → C₄H₉* + S* nothing was followed to the gas. Its products lie where the path ended, which may be far above their lowest places. So the molecule may decompose nearly as fast as it crosses that top."]}}, "loss_by_H₂O": {"equation": "C₄H₉S* + H₂O → BuSH + OH*", "doubts": ["Some of these results are doubtful; see the notes after them."], "reaction_energy_with_the_by_product_in_the_gas_eV": {"r²SCAN+rVV10": 1.75, "rev-vdW-DF2": 1.65, "optB88-vdW": 1.76, "spread": "0.11 eV (6%)"}, "the_same_with_the_product_settled_to_a_lower_form_which_the_rates_do_not_use_eV": {"r²SCAN+rVV10": 1.51, "rev-vdW-DF2": 1.42, "optB88-vdW": 1.52, "spread": "0.10 eV (7%)"}, "vibrations": "calculated", "notes_on_the_results": {"doubts": ["A stretch of its way has no located saddle, and a higher one may lie there.", "This is of H₂O's binding. No bound state of the whole molecule was found."]}}}, "SiO₂": {"form": "a layer of C₄H₉S from BuSH, held by S–Si bonds, in place of some of the face's OH (BuSH + OH* → C₄H₉S* + H₂O)", "molecules_in_the_cell": 5, "molecules_per_nm2": 3.4, "height_Å": 3.5, "bonds_to_the_face": {"S–Si": {"for_each_molecule": 1.0, "mean_Å": 2.11}}, "share_of_the_face_hidden_from_above": 0.94, "widest_opening_from_above_Å": 1.6, "widest_opening_with_one_missing_Å": 2.4, "face's_protons_left_in_the_cell": {"O–H": 1}, "energy_of_adding_the_first_eV": {"r²SCAN+rVV10": 0.24, "rev-vdW-DF2": 0.19, "optB88-vdW": 0.06, "HSE06-D3(BJ)": 0.06, "ωB97M-V": 0.2, "spread": "0.18 eV (75%)"}, "notes_on_the_results": {"doubts": ["By r²SCAN+rVV10 this form wouldn't be taken up in 100 s at 100 Pa and then stay for a second, between 100 and 300 °C, so the layer may not form.", "At 200 °C, with the inhibitor at 100 Pa and what it gives off at 0.1 Pa, this layer's free energy is about 1.7 eV a cell above that of the clean face, by r²SCAN+rVV10 and a lone molecule's thermal terms. So it would fill only with more of the inhibitor, or less of that gas."]}}}, "precursor_on_a_full_layer": {"Cu(111)": {"note": "These take the layer as given, though r²SCAN+rVV10 doesn't show it to stay at 350 °C.", "cell": "1.48 nm², with 234 atoms in the slab and its layer, 2×2 k-points and a cutoff of 510 eV", "whole_molecule": {"held_by": "no bond or hydrogen bond, going by distances", "shortest_distances_Å": {"its Si to an inhibitor's H": 3.04}, "height_of_its_Si_above_the_undisturbed_layer's_highest_heavy_atom_Å": 3.3, "bader_charge_of_the_bound_molecule_e": 0.01, "binding_energy_eV": {"r²SCAN+rVV10": -0.36, "rev-vdW-DF2": -0.35, "optB88-vdW": -0.54, "spread": "0.19 eV (53%)"}, "vibrations": "estimated", "desorption": {"log10_rate_constant_per_second": {"r²SCAN+rVV10": ["at once", "at once", "at once"], "rev-vdW-DF2": ["at once", "at once", "at once"], "optB88-vdW": [12.5, "at once", "at once"]}}}}, "SiO₂": "It wasn't calculated, since this layer isn't shown to stay at any of these temperatures, by any of the methods."}, "precursor_on_a_layer_with_one_molecule_missing": {"Cu(111)": {"note": "These take the layer as given, though r²SCAN+rVV10 doesn't show it to stay at 350 °C.", "cell": "1.48 nm², with 220 atoms in the slab and its layer, 2×2 k-points and a cutoff of 510 eV", "whole_molecule": {"held_by": "no bond or hydrogen bond, going by distances", "shortest_distances_Å": {"its H to an inhibitor's H": 2.19}, "height_of_its_Si_above_the_undisturbed_layer's_highest_heavy_atom_Å": 2.9, "bader_charge_of_the_bound_molecule_e": 0.01, "binding_energy_eV": {"r²SCAN+rVV10": -0.54, "rev-vdW-DF2": -0.47, "optB88-vdW": -0.75, "spread": "0.28 eV (52%)"}, "vibrations": "estimated", "desorption": {"log10_rate_constant_per_second": {"r²SCAN+rVV10": [12.6, "at once", "at once"], "rev-vdW-DF2": ["at once", "at once", "at once"], "optB88-vdW": [10.1, 11.6, 12.5]}}}, "fastest_reaction_by_r²SCAN+rVV10_at_250_C": {"equation": "SiH₃(NiPr₂) → SiH₂(NiPr₂)* + H*", "doubts": ["Some of these results are doubtful; see the notes after them."], "sort": "scission of its Si–H bond", "lengths_at_its_top_Å": {"Si–H, parting": 1.93}, "reaction_energy_eV": {"r²SCAN+rVV10": 0.75, "rev-vdW-DF2": 1.41, "optB88-vdW": 1.35, "spread": "0.66 eV (88%)"}, "vibrations": "from the clean face and estimated", "log10_prefactor_per_second_at_250_C": 12.4, "notes_on_the_results": {"doubts": ["By r²SCAN+rVV10 at 250 °C its H could return within a second, so its rate holds only if that H is carried off."]}}, "other_reactions": [{"equation": "SiH₃(NiPr₂) → C₆H₁₆NSi* + H*, by C–H scission, where the product has changes beyond this equation (1 C₆H₁₃N parted from the Si and 1 Si–S bond formed with an inhibitor's S)", "doubts": ["Some of these results are doubtful; see the notes after them."], "r²SCAN+rVV10": {"reaction_energy_eV": 1.3}, "notes_on_the_results": {"doubts": ["Other bonds changed too, or an inhibitor was pushed up, and the energies include that."]}}]}, "SiO₂": "It wasn't calculated, since this layer isn't shown to stay at any of these temperatures, by any of the methods."}, "comparison": {"about": "These are calculated steps on ideal slabs, and no forecast of whether or where a film grows, even where the methods agree. A rule that we built on such steps called 22 of 50 published cases of selective deposition rightly (44%), where always saying “no selectivity” gets 25. What follows comes from the same states as the rates above. The precursor's uptake is how often an empty site gains it for at least a second. Where the bound molecule stays that long, every collision is assumed to count, less any that a calculated saddle before that state turns back. Otherwise it's the collisions times the chance of its likeliest reaction that leaves its central atom there. It has a range where a product can fall back or carry that atom off, or where the whole molecule, if it ignored its neighbours, would fill most sites but leaves within a second, as the further step that uses that state up takes a second or no time. Where r²SCAN+rVV10 has a by-product leave within that second, its calculated exit is the further step, and gives no range. By our own criterion the inhibitor stays where a lone molecule takes the layer's form within 100 s at 100 Pa, and then can't return to the gas within a second. A form that loses an H to a metal, or an acidic one to a bare metallic nitride's N or a metal's adsorbed O (whose hop to the metal is assumed), stays instead unless it's over 0.2 eV uphill in free energy, with that H adsorbed or gone as H₂ at 0.1 Pa, and always where we lack the H's energy. The layer is then taken to be complete, unless heat removes one of its molecules, or takes one over the top of a scission on a metal (other than a β hydrogen's), within a second, which may only thin it, and the precursor then has no rate. Nor has it where a form that wouldn't last crosses such a top, or loses one of two fragments other than H, sooner than it returns to the gas. Otherwise, where no form stays the surface is taken to be clean, though a few molecules may still break there, and where only another form does, whose layer wasn't calculated, the precursor has no rate. A layer is full by our own cut-off on what a further molecule gains, and a missing molecule's site is as it was before the inhibitor came. Further bonds, cross-links and reactions of a molecule's leftover ligands are left out, and only a few sorts of loss were searched. A form that has given off a by-product is assumed not to return, though on a hydroxylated oxide it might, by taking a neighbouring OH's proton.", "the_inhibitor's_fate": {"Cu(111)": {"r²SCAN+rVV10": ["stays", "stays", "may decompose"], "rev-vdW-DF2": ["stays", "stays", "may decompose"], "optB88-vdW": ["stays", "stays", "thins or decomposes"]}, "SiO₂": {"r²SCAN+rVV10": ["reacts too slowly to stay", "reacts too slowly to stay", "reacts too slowly to stay"], "rev-vdW-DF2": ["reacts too slowly to stay", "reacts too slowly to stay", "reacts too slowly to stay"], "optB88-vdW": ["reacts too slowly to stay", "reacts too slowly to stay", "reacts too slowly to stay"], "HSE06-D3(BJ)": ["reacts too slowly to stay", "reacts too slowly to stay", "reacts too slowly to stay"], "ωB97M-V": ["reacts too slowly to stay", "reacts too slowly to stay", "reacts too slowly to stay"]}}, "log10_of_the_precursor's_uptake_on_Cu(111)_over_that_on_SiO₂": {"without the inhibitor": {"r²SCAN+rVV10": [0.0, 0.4, 1.2], "rev-vdW-DF2": [0.1, 1.0, 1.9], "optB88-vdW": [0.0, 0.0, 0.1], "spread": [0.1, 1.0, 1.8]}}, "at_250_C": {"the inhibitor": "By r²SCAN+rVV10, on Cu(111) the inhibitor stays, and on SiO₂ it reacts too slowly to stay. On Cu(111) heat breaks up a better-held molecule of the layer in very roughly 10^2 s (C₄H₉S* → C₄H₉* + S*, +1.4 eV), though its fragments lie so high, where its path ended, that they would nearly always rejoin. What that leaves can differ from the calculated gap.", "without the inhibitor": "By r²SCAN+rVV10, on Cu(111) the precursor is taken up by reacting (SiH₃(NiPr₂) → SiH₂(NiPr₂)* + H*), at about 10^4 s⁻¹. On Cu(111) DFT didn't search for a barrier on the way to that path's start, so the rate may be too high. On Cu(111) that holds only if the H that it loses doesn't return. On SiO₂ the precursor is taken up by reacting (O–H* + SiH₃(NiPr₂) → O–SiH₃* + HNiPr₂), at about 10^4 s⁻¹. Its calculated uptake is within tenfold on the two by r²SCAN+rVV10 and optB88-vdW, but at least tenfold faster on Cu(111) by rev-vdW-DF2. It's over 1 s⁻¹ on both by all 3 methods."}}, "run_times": {"about": "Measured hours of all the calculations that this pair draws on, most of which other records share. A card is a GPU.", "programs": ["dft", "dft", "PET-MAD-S 1.6.0", "dft-python", "simple-dftd3 1.7"], "r²SCAN+rVV10": {"core_hours": 1353.58}, "rev-vdW-DF2": {"core_hours": 211.28}, "optB88-vdW": {"core_hours": 217.2}, "HSE06-D3(BJ)": {"core_hours": 17.93, "card_hours": 0.09}, "ωB97M-V": {"core_hours": 60.73, "card_hours": 0.15}, "searches, and other runs": {"core_hours": 898.29, "card_hours": 0.25}}}